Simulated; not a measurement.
{"formula": "LaAgOS", "space_group": "P4/nmm", "property": "effective masses", "method": {"name": "r²SCAN without spin–orbit coupling or phonons, as the bare bands' conductivity masses, averaged over each edge's carriers at 300 K", "program": "The DFT code and BoltzTraP2 26.3.1", "known_error": "In our tests against HSE06 with spin–orbit coupling, r²SCAN's mean masses were 8% off for the electrons of 12 semiconductors and 13% off for the holes of nine, which were mostly too light."}, "notes": ["A carrier's mass is the harmonic mean over directions.", "The distance to the next band is the least at one k-point, among the states within 0.1 eV of the edge.", "The remaining notes are on the crystal's structure and ground state.", "r²SCAN puts Cu's and Ag's filled d levels too high, so such a compound's gap is typically 0.6 to 1.1 eV too narrow, and can close."], "values": {"electron_mass_mₑ": 0.41, "electron_masses_by_direction_mₑ": {"in the ab plane": 0.38, "along c": 0.49}, "electron_density_of_states_mass_mₑ": 0.39, "effective_density_of_conduction_states_at_300_K_per_cm3": 6.1e+18, "conduction_bottom_at": "Γ", "distance_to_the_next_conduction_band_eV": 1.24, "hole_mass_mₑ": 0.87, "hole_masses_by_direction_mₑ": {"in the ab plane": 0.72, "along c": 1.5}, "hole_density_of_states_mass_mₑ": 1.7, "effective_density_of_valence_states_at_300_K_per_cm3": 5.4e+19, "valence_top_at": "Γ", "distance_to_the_next_valence_band_eV": 0.0}, "structure": {"origin_choice": 2, "cell": {"a": 4.069, "c": 9.099}, "sites": [["Ag", "2a", 0.75, 0.25, 0], ["La", "2c", 0.25, 0.25, 0.3646], ["O", "2b", 0.75, 0.25, 0.5], ["S", "2c", 0.25, 0.25, 0.8081]], "relaxed_in": "r²SCAN", "starting_structure": "a measured one from the Crystallography Open Database"}, "ground_state": {"method": "r²SCAN", "program": "dft", "energy_above_hull_meV_per_atom": 0, "magnetic_order": "none"}, "notes_on_the_results": {"notes": ["Two bands meet at the valence top."]}, "run_times": {"this_property": ["r²SCAN single point with band energies, 4 runs (8 atoms, 64 k-points): from 4 s (bands at 50 k-points) to 6 s (bands at 111 k-points) on 4 vCPUs (AMD EPYC), summing to 21 s.", "r²SCAN single point with band energies, 2 runs (8 atoms, 64 k-points, bands at 320 k-points): 9 to 13 s each on 16 vCPUs (Intel Xeon).", "BoltzTraP2, band interpolation and Boltzmann transport (8 atoms, 3 bands, 360 irreducible k-points): 13 s on 4 vCPUs (Intel Xeon).", "Together these used 8.1 vCPU-minutes."]}}